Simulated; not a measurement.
{"formula": "CaLa3Ru", "space_group": "Pm-3m", "property": "electric field gradients and quadrupole couplings", "method": {"name": "r²SCAN", "program": "dft", "known_error": "In our tests on 74 crystals, 83 quadrupole couplings of various elements lay typically 10% from the measured ones, and within 25% four times in five, though small ones can be far off."}, "notes": ["The gradients are for atoms at rest. Vzz is the tensor's principal value of largest size. A coupling is the size of eQVzz/h, for the isotope's tabulated quadrupole moment Q (Stone, IAEA, INDC(NDS)-0833, 2021)."], "values": {"sites": {"Ca": {"Vzz_1e21_V_per_m2": 0.0}, "La": {"Vzz_1e21_V_per_m2": 2.74, "asymmetry": 0.0, "Vzz_axis": "along ⟨100⟩ (towards a neighbouring Ru)", "isotope": "139La", "quadrupole_coupling_size_MHz": 13.7, "highest_NQR_line_MHz": 2.93}, "Ru": {"Vzz_1e21_V_per_m2": 0.0}}}, "structure": {"cell": {"a": 5.656}, "sites": [["Ca", "1a", 0, 0, 0], ["La", "3c", 0, 0.5, 0.5], ["Ru", "1b", 0.5, 0.5, 0.5]], "relaxed_in": "r²SCAN", "starting_structure": "a calculated one from the Open Quantum Materials Database"}, "ground_state": {"method": "r²SCAN", "program": "dft", "energy_above_hull_meV_per_atom": 37, "magnetic_order": "none"}, "notes_on_the_results": {"notes": ["Among the atoms of La, Vzz lies along 3 different directions."]}, "run_times": {"this_property": ["r²SCAN single point with electric field gradients, 2 runs (5 atoms): 12 s (11×11×11 k-mesh) and 21 s (2,916 k-points) on 4 vCPUs (AMD EPYC)."]}}